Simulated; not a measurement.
{"formula": "Ba9Pt2Au4", "space_group": "P-3c1", "property": "orbital make-up of the electronic states", "method": {"name": "r²SCAN, with Löwdin's projections of the states", "program": "our DFT code", "known_error": "In our tests on 61 crystals, our DFT code and VASP agreed within 0.05 eV on a centre and 1 point on a share nine times in ten, but another choice of orbitals often changes a share by 10 to 60% of itself, and typically moves a centre by 0.1 eV, or by 0.3 for an early metal's d and 0.7 for a metal's p."}, "notes": ["Our DFT code projects the states on free atoms' orbitals, made orthogonal by Löwdin's method, and our own script averages over energy, so counts and shares are approximate.", "A shell's centre is the mean energy of the middle 80% of its filled states, over all its element's atoms, and its marks are the means around their 10% and 90% points. Its count includes its share of the bonds, so a formally empty shell has one too.", "Energies are from the Fermi level, and states are counted down to −12 eV, or −17 for Ba 5p. A shell may have gaps between its marks, so its centre is a mean and needn't be a level. Weight in a distant band can pull a mark far out, and the centre too.", "Densities of states are of both spins, and are converged to about 5%, except beside narrow peaks and in dips. Those at the Fermi level are averaged over about 0.1 eV, so beside a steep edge they take in its tail.", "The rest of the states lies in shells that aren't named, such as most elements' outer s, or in no orbital, as between the atoms. Most metals' empty p shells aren't projected on, so their neighbours' counts and shares take in part of that weight.", "The empty d shell of Ba is projected on for the shares, and not for the counts.", "The d shell of Ba is wide enough to take in part of the neighbours' states, so its weight at the Fermi level can be too high.", "These states are calculated without spin–orbit coupling, which would split Au 5d, Ba 5p and Pt 5d."], "values": {"filled_shells": {"Ba 5p": {"electrons_per_atom": 6.0, "centre_eV": -14.31, "lower_mark_eV": -14.5, "upper_mark_eV": -14.1}, "Pt 5d": {"electrons_per_atom": 9.5, "centre_eV": -2.89, "lower_mark_eV": -3.1, "upper_mark_eV": -2.7}, "Au 5d": {"electrons_per_atom": 9.9, "centre_eV": -4.72, "lower_mark_eV": -4.9, "upper_mark_eV": -4.6}}, "states_at_the_fermi_level_per_eV_per_atom": 0.6, "mean_states_per_eV_per_atom_in_ranges_from_the_fermi_level": {"−1.5 to 0 eV": 0.44, "−0.3 to 0 eV": 0.52, "0 to 0.3 eV": 0.64, "0 to 1.5 eV": 1.17}, "shares_at_the_fermi_level_percent": {"Ba 5d": 61, "Pt 5d": 1, "Au 5d": 1, "the rest": 37}, "states_at_the_fermi_level_per_eV_per_atom_of_its_element": {"Ba 5d": 0.6, "Pt 5d": 0.059, "Au 5d": 0.019}}, "structure": {"cell": {"a": 8.054, "c": 22.638}, "sites": [["Ba", "6f", 0.3034, 0, 0.25], ["Ba", "12g", 0.0095, 0.3324, 0.5855], ["Pt", "4c", 0, 0, 0.1601], ["Au", "4d", "1/3", "2/3", 0.1724], ["Au", "4d", "1/3", "2/3", 0.496]], "relaxed_in": "r²SCAN", "starting_structure": "a calculated one from the Alexandria database"}, "ground_state": {"method": "r²SCAN", "program": "our DFT code", "energy_above_hull_meV_per_atom": 25, "magnetic_order": "none"}, "notes_on_the_results": {"notes": ["Within 1.5 eV of the Fermi level the density of states, per eV and atom and averaged over about 0.1 eV, is highest (1.95) at +1.00 eV. Unaveraged, it is under 0.002, as in a gap or a very light band, from about −2.63 to −1.13 eV."]}, "run_times": {"this_property": ["Our DFT code, r²SCAN single point with density of states, 2 runs (30 atoms, 75 k-points, 300-point k-mesh for the density of states): 76 to 82 s each on 16 vCPUs (AMD EPYC).", "Of these, the runs added for the analysis of the shells (methods run: r²SCAN) used 20 vCPU-minutes.", "Of these, the runs added for the analysis of the Fermi level (methods run: r²SCAN) used 22 vCPU-minutes.", "A calculation may also rest on runs that weren't added for it."]}}